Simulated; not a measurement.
{"formula": "Li6CuB4O10", "space_group": "P1", "property": "refractive index and optical absorption", "method": {"name": "r²SCAN by independent particles, moved to HSE06's gap, without excitons, local fields, phonons or spin–orbit coupling", "program": "dft", "known_error": "We have no test on magnets, and in our tests on 54 other crystals with direct gaps over 1.2 eV, it missed the refractive index measured below the gap by 3% on average."}, "notes": ["In a magnet one shift for all transitions is crude, and those within an ion's own shell, which colour many such crystals, are missing. Local fields, which are strong in a molecule or a molecular ion, would lower the index most along its bonds, and can halve the birefringence.", "The onsets share the error of HSE06's gap. In our tests on nine magnetic oxides of copper, HSE06's gap was always wider than the measured one, by 1.4 eV on average.", "Coordinates of k are in the reciprocal axes of the conventional cell.", "The remaining notes are on the crystal's structure and ground state.", "A real form can lie above another if it is made at high pressure or temperature. DFT can also misrank two forms, as r²SCAN puts rutile above anatase, and hcp Co above bcc.", "r²SCAN can choose the wrong magnetic order, or give one to a crystal that really has none."], "caution": "Some of these results are doubtful; see the notes after them.", "values": {"refractive_index_at_long_wavelengths": 1.6, "electronic_permittivity": 2.57, "refractive_index_at_589_nm": 1.62, "refractive_index_at_589_nm_by_polarisation": {"at 22° from b": 1.53, "nearly perpendicular to the ab plane": 1.64, "at 36° from a": 1.69}, "birefringence_at_long_wavelengths": 0.145, "birefringence_at_589_nm": 0.157, "abbe_number": 53, "onset_of_direct_absorption_at_1_per_μm_eV": 4.7, "onset_above_band_gap_eV": 0.46, "onset_of_direct_absorption_at_10_per_μm_eV": 5.41, "direct_absorption_at_589_nm_per_μm": 0, "efficiency_of_an_ideal_solar_cell_0.5_μm_thick_by_direct_absorption_percent": 0.0}, "structure": {"cell": {"a": 4.689, "b": 6.274, "c": 7.202, "alpha": 80.88, "beta": 71.39, "gamma": 76.6}, "sites": [["Li", "1a", 0, 0, 0], ["Li", "1a", 0.0281, 0.5998, 0.1906], ["Li", "1a", 0.0776, 0.4661, 0.904], ["Li", "1a", 0.5846, 0.2615, 0.8425], ["Li", "1a", 0.6532, 0.7758, 0.7819], ["Li", "1a", 0.8766, 0.4643, 0.5646], ["Cu", "1a", 0.8843, 0.9554, 0.4025], ["B", "1a", 0.2666, 0.1688, 0.6193], ["B", "1a", 0.353, 0.6477, 0.5507], ["B", "1a", 0.4153, 0.239, 0.2398], ["B", "1a", 0.5209, 0.7458, 0.178], ["O", "1a", 0.0229, 0.2285, 0.7775], ["O", "1a", 0.0476, 0.7188, 0.5718], ["O", "1a", 0.2108, 0.2489, 0.436], ["O", "1a", 0.2314, 0.8384, 0.1726], ["O", "1a", 0.3036, 0.3464, 0.0934], ["O", "1a", 0.4602, 0.5532, 0.7036], ["O", "1a", 0.5425, 0.0529, 0.6357], ["O", "1a", 0.5765, 0.6592, 0.3631], ["O", "1a", 0.7059, 0.128, 0.2134], ["O", "1a", 0.7723, 0.7213, 0.019]], "relaxed_in": "r²SCAN", "starting_structure": "a measured one from the Crystallography Open Database"}, "ground_state": {"method": "r²SCAN", "program": "dft", "energy_above_hull_meV_per_atom": 43, "magnetic_order": "ferromagnetic", "kind_of_order_is_decided_in_this_method": false}, "notes_on_the_results": {"notes": ["Every transition is moved up by 2.21 eV, which makes the least direct gap 4.66 eV, as in HSE06. The band gap in HSE06 is 4.24 eV, and without a phonon or the flip of a spin nothing is absorbed between the two.", "The transition across r²SCAN's least direct gap, at the zone-boundary point k = (0.5, 0.5, 0.5), is weak: its Kane energy 2|p|²/m is 0.02 eV, as a mean over polarisations. No transition at that point up to 3.0 eV higher has a mean Kane energy of 1 eV.", "Some polarisation reaches 1 per μm at 4.67 eV, but from 4.90 to 5.07 eV none does, and only at 8.23 eV do they all. The first polarisation lies at 44° from a and the last at 39° from b, 29° apart. In between, the strongest absorption falls back to 0.00 per μm, at 5.30 eV.", "Up to 12 eV, the mean ε₂, smoothed by 0.1 eV, has peaks of 1.3 at 5.6 eV, 0.40 at 8.0 eV and 3.5 at 11.1 eV.", "A weaker band lies below the main absorption, and the onset at 1 per μm may be either's.", "The remaining notes are on the crystal's structure and ground state.", "The crystal's relaxation moved far from the starting structure.", "Another structure of this formula, one from the Materials Project in space group P-1, lies 32 meV per atom below the crystal.", "The magnetic order is undecided, since the lowest states are too close to rank with confidence.", "Without a U, the gap in r²SCAN of a compound with moments on an open d shell can be several times too narrow."]}, "run_times": {"this_property": ["HSE06 single point with band energies (21 atoms, 45 k-points, bands at 10 k-points, spin-polarised): 52 s on 16 vCPUs (AMD EPYC).", "r²SCAN single point with independent-particle optics (21 atoms, 224 k-points, 112-point k-mesh for the optics, 105 bands, k·p interpolation between the k-points, spin-polarised): 83 s on 16 vCPUs (AMD EPYC).", "r²SCAN single point with independent-particle optics (21 atoms, 224 k-points, 1 k-point for the optics, 28 empty bands, spin-polarised): 79 s on 16 vCPUs (AMD EPYC).", "Together these used 57 vCPU-minutes."]}}